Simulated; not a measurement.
{"formula": "Ge3(PO4)F3", "space_group": "P1", "property": "phonon spectrum", "method": {"name": "harmonic phonons by finite displacements in r²SCAN", "program": "The DFT code for the forces and phonopy 4.13 for the interpolation, with our own scripts for the force constants and sums", "known_error": "In our tests of r²SCAN on insulators without moments, the highest optical frequency at Γ, without any longitudinal shift, was typically 1.3% from the measured one (91 crystals) and the entropy at 298 K 1.2% (62), with nine in ten within about 6 and 4%, but one soft polar mode was 30% too low."}, "notes": ["The force constants are from frozen waves at 12 distinct wavevectors, on a superlattice that is at least 13 Å across. 3 further waves were calculated apart, and the interpolation doesn't use them.", "The LO–TO splitting is from Born charges and ε∞ found by perturbation theory with r²SCAN.", "The optical frequencies at Γ are without the shift of the longitudinal modes.", "The sums over the modes are given whether or not the crystal survives to each temperature, and leave out anharmonicity and thermal expansion.", "An instability between the calculated wavevectors could be missed, as could a weak one to a uniform strain.", "The Debye temperature is that of a Debye spectrum with the same mean frequency, and can lie far from the usual one, which rests on the sound waves.", "A negative frequency is an imaginary one.", "Wavevectors q are in the reciprocal axes of the conventional cell.", "The remaining notes are on the crystal's structure and ground state.", "The gap in r²SCAN is typically 20 to 30% too narrow, by our tests."], "caution": "Some of these results are doubtful; see the notes after them.", "structure": {"cell": {"a": 4.625, "b": 6.728, "c": 6.973, "alpha": 113.21, "beta": 104.53, "gamma": 102.87}, "sites": [["Ge", "1a", 0, 0, 0], ["Ge", "1a", 0.0281, 0.4015, 0.6592], ["Ge", "1a", 0.7539, 0.6857, 0.3051], ["P", "1a", 0.4536, -0.0039, 0.6116], ["O", "1a", 0.0987, 0.9638, 0.5747], ["O", "1a", 0.4508, 0.788, 0.4095], ["O", "1a", 0.6089, 0.9953, 0.8337], ["O", "1a", 0.6142, 0.2257, 0.62], ["F", "1a", 0.2047, 0.4433, 0.9397], ["F", "1a", 0.76, 0.8808, 0.1537], ["F", "1a", 0.8916, 0.6817, 0.7885]], "relaxed_in": "r²SCAN", "starting_structure": "a calculated one from the Alexandria database"}, "values": {"has_imaginary_modes": false, "highest_frequency_cm-1": 1118, "optical_frequencies_at_gamma_cm-1": [56, 62, 70, 80, 101, 109, 141, 146, 149, 183, 209, 225, 239, 256, 278, 290, 309, 339, 378, 397, 420, 433, 548, 558, 590, 614, 969, 1001, 1040, 1061], "highest_longitudinal_frequency_at_gamma_cm-1": 1118, "frequencies_at_zone_boundary_cm-1": {"q = (0, 0, 1/2)": [22, 38, 46, 56, 73, 81, 87, 105, 116, 134, 140, 161, 166, 187, 228, 245, 266, 283, 297, 341, 373, 395, 403, 422, 428, 548, 570, 592, 623, 970, 1004, 1067, 1089], "q = (0, 1/2, 1/2)": [23, 26, 56, 63, 72, 74, 89, 101, 115, 130, 145, 154, 180, 186, 227, 245, 256, 294, 303, 332, 346, 396, 407, 420, 454, 548, 573, 586, 614, 970, 1002, 1062, 1102], "q = (0, 1/2, 0)": [23, 31, 39, 56, 63, 68, 83, 106, 114, 140, 150, 154, 181, 206, 221, 243, 277, 282, 290, 327, 348, 368, 403, 418, 483, 548, 558, 591, 621, 970, 1004, 1050, 1106], "q = (1/2, 1/2, 1/2)": [31, 34, 51, 60, 69, 81, 95, 112, 126, 134, 147, 162, 180, 204, 211, 248, 276, 279, 310, 326, 335, 351, 403, 421, 434, 549, 554, 610, 645, 993, 1026, 1035, 1052], "q = (1/2, 0, 0)": [32, 52, 54, 65, 72, 83, 93, 108, 127, 134, 145, 160, 180, 207, 214, 238, 269, 292, 294, 318, 338, 370, 393, 428, 436, 553, 558, 596, 642, 994, 1026, 1045, 1060], "q = (1/2, 1/2, 0)": [34, 43, 60, 68, 75, 78, 96, 115, 125, 130, 144, 156, 181, 197, 220, 246, 263, 289, 298, 322, 339, 365, 403, 436, 439, 550, 552, 602, 639, 994, 1026, 1048, 1053], "q = (1/2, 0, 1/2)": [37, 46, 56, 67, 70, 88, 94, 110, 126, 132, 151, 157, 191, 198, 210, 236, 264, 284, 308, 329, 338, 368, 402, 425, 442, 548, 556, 604, 636, 994, 1026, 1038, 1063]}, "dispersion_cm-1": {"(ζ, 0, 0)": {"ζ = 0": [0, 0, 0, 56, 62, 71, 81, 101, 110, 142, 146, 157, 187, 211, 226, 239, 256, 279, 290, 309, 376, 385, 404, 421, 452, 553, 569, 591, 618, 984, 1019, 1051, 1102], "ζ = 1/4*": [25, 34, 49, 62, 66, 74, 85, 104, 119, 140, 148, 160, 178, 208, 219, 238, 260, 288, 292, 310, 366, 378, 399, 425, 441, 551, 564, 593, 631, 988, 1020, 1049, 1084], "ζ = 1/2": [32, 52, 54, 65, 72, 83, 93, 108, 127, 134, 145, 160, 180, 207, 214, 238, 269, 292, 294, 318, 338, 370, 393, 428, 436, 553, 558, 596, 642, 994, 1026, 1045, 1060]}, "(0, ζ, 0)": {"ζ = 0": [0, 0, 0, 59, 62, 70, 80, 104, 112, 143, 147, 154, 183, 224, 230, 240, 264, 280, 292, 322, 339, 380, 404, 420, 487, 548, 560, 594, 620, 969, 1003, 1041, 1113], "ζ = 1/4": [16, 23, 29, 58, 62, 69, 82, 106, 110, 142, 149, 154, 183, 216, 223, 242, 271, 281, 291, 324, 343, 375, 404, 419, 485, 548, 559, 592, 621, 970, 1003, 1045, 1110], "ζ = 1/2": [23, 31, 39, 56, 63, 68, 83, 106, 114, 140, 150, 154, 181, 206, 221, 243, 277, 282, 290, 327, 348, 368, 403, 418, 483, 548, 558, 591, 621, 970, 1004, 1050, 1106]}, "(0, 0, ζ)": {"ζ = 0": [0, 0, 0, 56, 64, 73, 81, 104, 110, 145, 147, 151, 190, 210, 229, 242, 256, 283, 290, 335, 377, 388, 397, 420, 438, 548, 580, 591, 622, 969, 1002, 1060, 1095], "ζ = 1/4*": [-8, 28, 37, 56, 70, 75, 80, 106, 111, 139, 142, 158, 180, 198, 228, 244, 264, 282, 293, 338, 375, 391, 399, 421, 435, 548, 574, 592, 623, 970, 1003, 1064, 1092], "ζ = 1/2": [22, 38, 46, 56, 73, 81, 87, 105, 116, 134, 140, 161, 166, 187, 228, 245, 266, 283, 297, 341, 373, 395, 403, 422, 428, 548, 570, 592, 623, 970, 1004, 1067, 1089]}}, "density_of_states": {"bin_width_cm-1": 100, "percent_of_modes": [21, 20, 15, 11, 8, 8, 4, 0, 0, 3, 9, 0]}, "mean_frequency_cm-1": 350, "mean_frequency_by_element_cm-1": {"Ge": 171, "P": 640, "O": 495, "F": 240}, "debye_temperature_of_the_mean_frequency_K": 672, "widest_gap_cm-1": 324, "branch_groups": [{"branches": 16, "range_cm-1": [0, 248], "kinetic_energy_percent": {"Ge": 43, "F": 33, "O": 20}}, {"branches": 9, "range_cm-1": [256, 492], "kinetic_energy_percent": {"O": 43, "F": 33, "Ge": 20}}, {"branches": 4, "range_cm-1": [547, 645], "kinetic_energy_percent": {"O": 53, "F": 19, "P": 19}}, {"branches": 1, "range_cm-1": [969, 994], "kinetic_energy_percent": {"O": 81, "P": 18}}, {"branches": 3, "range_cm-1": [1001, 1118], "kinetic_energy_percent": {"O": 65, "P": 34}}], "zero_point_energy_meV_per_atom": 65.1, "vibrational_free_energy_meV_per_atom": {"50 K": 64, "100 K": 61, "200 K": 46, "298 K": 23, "600 K": -84, "1000 K": -280}, "vibrational_entropy_J_per_K_mol_atoms": {"50 K": 4.1, "100 K": 9.7, "200 K": 19.0, "298 K": 26.0, "600 K": 40.9, "1000 K": 52.9}, "isochoric_heat_capacity_J_per_K_mol_atoms": {"50 K": 5.8, "100 K": 10.5, "200 K": 16.2, "298 K": 19.2, "600 K": 22.8, "1000 K": 24.1}, "isochoric_specific_heat_at_298_K_J_per_g_K": 0.57, "mean_on_site_force_constant_N_per_m": {"Ge": 206, "P": 995, "O": 336, "F": 92}, "rms_displacement_along_one_axis_at_298_K_Å": null, "rms_displacement_along_one_axis_at_0_K_Å": null, "rms_displacement_by_axis_at_298_K_Å": null}, "ground_state": {"method": "r²SCAN", "program": "dft", "energy_above_hull_meV_per_atom": 16, "magnetic_order": "none"}, "notes_on_the_results": {"notes": ["No mode is imaginary at the wavevectors that were calculated. Between them the interpolation dips to 18i cm⁻¹ in a few modes, which is probably its own error. Calculated directly at q = (0, 0, 1/6), where it gave 15i, the lowest mode is 11 cm⁻¹. At its other dips, calculated directly, the lowest mode is 16 cm⁻¹ at q = (0, 1/4, 0), 23 cm⁻¹ at q = (−1/6, 1/6, 1/6) and 24 cm⁻¹ at q = (1/8, 1/4, −1/4).", "The zone's boundary is listed only where a wave doubles the cell. The softest mode there has 56% of its kinetic energy on Ge, 23% on O, 10% on P and 10% on F. O moves furthest.", "The displacements are unsettled and may be far off, and the sums at 50 to 200 K are less sure than the rest, since they rest on the longest waves, which the interpolation makes too soft.", "The dispersion's lines are in the reciprocal axes of the conventional cell, and run from Γ up to the wave that doubles the primitive cell. A point with * is interpolated, which is least sure for the lowest branches, and can make a real mode imaginary. At ζ = 0 the longitudinal modes have their shift for that direction. Here the interpolation may well make the lowest modes too soft."]}, "run_times": {"this_property": ["r²SCAN single point, 71 runs (11 atoms): from 17 s to 42 s (both of those: 128 k-points) on 4 vCPUs (Intel Xeon), summing to 39 min.", "r²SCAN single point, 495 runs: from 11 s (22 atoms, 4×4×4 k-mesh) to 92 s (66 atoms, 20 k-points) on 16 vCPUs (Intel Xeon), summing to 4.6 h.", "r²SCAN DFPT permittivity and Born charges with their ground state (11 atoms, 60 k-points, further k-points of its own for the field's response): 15 s on 16 vCPUs (AMD EPYC).", "phonopy, phonon spectrum and thermal properties from given force constants (11 atoms): 6 s on 4 vCPUs (AMD EPYC).", "phonopy, phonon density of states from given force constants (11 atoms): 4 s on 4 vCPUs (AMD EPYC).", "phonopy, phonon dispersion from given force constants (11 atoms): 2 s on 4 vCPUs (AMD EPYC).", "Together these used 77 vCPU-hours."]}}